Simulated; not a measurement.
{"formula": "Tl4OF2", "space_group": "I-42m", "property": "orbital make-up of the electronic states", "method": {"name": "r²SCAN+rVV10, with Löwdin's projections of the states", "program": "our DFT code", "known_error": "In our tests on 61 crystals, our DFT code and VASP agreed within 0.05 eV on a centre and 1 point on a share nine times in ten, but another choice of orbitals often changes a share by 10 to 60% of itself, and typically moves a centre by 0.1 eV, or by 0.3 for an early metal's d and 0.7 for a metal's p."}, "notes": ["Our DFT code projects the states on free atoms' orbitals, made orthogonal by Löwdin's method, and our own script averages over energy, so counts and shares are approximate.", "A shell's centre is the mean energy of the middle 80% of its filled states, over all its element's atoms, and its marks are the means around their 10% and 90% points. Its count includes its share of the bonds, so a formally empty shell has one too.", "What a shell has below the lowest energy that is counted, as in the 2s bands of N, O and F, is left out, so its count can be short.", "Energies are from the valence-band top, and states are counted down to −12 eV, or −17 for Tl 6s. A shell may have gaps between its marks, so its centre is a mean and needn't be a level. Weight in a distant band can pull a mark far out, and the centre too.", "The shares of the highest filled and the lowest empty state are means over any states that are degenerate with them. Those within 0.3 eV can differ, since a flatter band nearby can outweigh that state.", "The rest of the states lies in shells that aren't named, such as most elements' outer s, or in no orbital, as between the atoms.", "These states are calculated without spin–orbit coupling, which would split Tl 6p.", "The remaining notes are on the crystal's structure and ground state.", "The gap in r²SCAN+rVV10 is typically 20 to 30% too narrow, by our tests."], "caution": "The crystal's structure or ground state is in some doubt; see the notes after the results.", "values": {"filled_shells": {"Tl 6s": {"electrons_per_atom": 1.6, "centre_eV": -4.0, "lower_mark_eV": -6.2, "upper_mark_eV": -0.6}, "Tl 6p": {"electrons_per_atom": 0.8, "centre_eV": -3.43, "lower_mark_eV": -6.4, "upper_mark_eV": -0.7}, "O 2p": {"electrons_per_atom": 4.9, "centre_eV": -1.89, "lower_mark_eV": -5.1, "upper_mark_eV": -0.4}, "F 2p": {"electrons_per_atom": 5.6, "centre_eV": -3.86, "lower_mark_eV": -5.6, "upper_mark_eV": -2.3}}, "shares_within_0.3_eV_of_the_valence_band_top_percent": {"O 2p": 44, "Tl 6s": 37, "Tl 6p": 11, "F 2p": 6, "the rest": 2}, "shares_within_0.3_eV_of_the_conduction_band_bottom_percent": {"Tl 6p": 78, "Tl 6s": 8, "O 2p": 3, "F 2p": 1, "the rest": 10}, "shares_of_the_highest_filled_state_percent": {"Tl 6s": 44, "O 2p": 39, "Tl 6p": 8, "F 2p": 7, "the rest": 2}, "shares_of_the_lowest_empty_state_percent": {"Tl 6p": 79, "Tl 6s": 9, "the rest": 11}}, "structure": {"cell": {"a": 6.566, "c": 7.297}, "sites": [["Tl", "8i", 0.2517, 0.2517, 0.4132], ["O", "2a", 0, 0, 0], ["F", "4d", 0, 0.5, 0.25]], "relaxed_in": "r²SCAN+rVV10", "starting_structure": "a calculated one from the Alexandria database"}, "ground_state": {"method": "r²SCAN+rVV10", "program": "our DFT code", "energy_above_hull_meV_per_atom": 106, "magnetic_order": "none"}, "notes_on_the_results": {"notes": ["The remaining notes are on the crystal's structure and ground state.", "The crystal's relaxation moved far from the starting structure."]}, "run_times": {"this_property": ["Our DFT code, r²SCAN+rVV10 single point with density of states (7 atoms, 6×6×6 k-mesh, 12×12×12 k-mesh for the density of states): 17 s on 16 vCPUs (Intel Xeon)."]}}